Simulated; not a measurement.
{"formula": "Ba3Rh2Hg2", "space_group": "C2/m", "property": "plasma frequency and Fermi velocity", "method": {"name": "r²SCAN", "program": "The DFT code and BoltzTraP2 26.3.1", "known_error": "In our tests on 28 metals, its plasma frequencies missed the measured ones by 13% in the median and were mostly too high, most of all in the magnets Fe and FeSn, at 1.7 and 2.6 times the measured."}, "notes": ["BoltzTraP2 interpolated the bands from 765 irreducible k-points. The sums over the Fermi surface are at 300 K, without spin–orbit coupling. The plasma frequency is Drude's, unscreened. All electrons are taken to have one mean free path λ, which isn't calculated. Correlations that make electrons heavier are left out."], "structure": {"cell": {"a": 12.292, "b": 4.45, "c": 9.056, "beta": 115.17}, "sites": [["Ba", "2a", 0, 0, 0], ["Ba", "4i", 0.1939, 0, 0.6702], ["Rh", "4i", 0.2974, 0, 0.0545], ["Hg", "4i", 0.4822, 0, 0.6834]], "relaxed_in": "r²SCAN", "starting_structure": "a calculated one from the Alexandria database"}, "values": {"plasma_frequency_eV": 2.14, "rms_fermi_velocity_1e5_m_per_s": 2.8, "resistivity_times_mean_free_path_1e-16_ohm_m2": 33.5, "lowest_plasma_frequency_eV": 1.94, "highest_plasma_frequency_eV": 2.4, "resistivity_times_mean_free_path_along_best_axis_1e-16_ohm_m2": 28.1, "resistivity_times_mean_free_path_along_worst_axis_1e-16_ohm_m2": 37.5}, "ground_state": {"method": "r²SCAN", "program": "dft", "energy_above_hull_meV_per_atom": 0, "magnetic_order": "none"}, "notes_on_the_results": {"notes": ["The plasma frequency is 2.40 eV at 12° from the normal to the bc plane, 2.06 at 12° from c and 1.94 along b, with a root mean square of 2.14. On their own k-mesh, these sums have 0.72 states per eV and atom at the Fermi level.", "The resistivity times λ is 28.1 × 10⁻¹⁶ Ω m² at 8° from the normal to the bc plane, 36.5 along b and 37.5 at 8° from c, with a harmonic mean of 33.5."]}, "run_times": {"this_property": ["r²SCAN single point with band energies, 5 runs (7 atoms, 240 k-points): from 9 s (bands at 320 k-points) to 24 s (bands at 765 k-points) on 16 vCPUs, summing to 83 s.", "BoltzTraP2, band interpolation and Boltzmann transport, 3 runs (7 atoms, 4 bands): from 4 s (104 irreducible k-points) to 6 s (765 irreducible k-points) on 4 vCPUs (AMD EPYC), summing to 14 s.", "Together these used 23 vCPU-minutes."]}}